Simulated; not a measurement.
{"material": "amorphous Ti₀.₉Ta₀.₁O₂.₀₅ on InAlAs₂", "family": "amorphous insulators on silicon, germanium and other cubic channels", "design": {"channel": "InAlAs2", "host": "Ti", "guest": "Ta", "share": 0.1, "nitrogen": 0}, "what": "one cell of amorphous Ti₀.₉Ta₀.₁O₂.₀₅", "formula": "Ta4Ti31O72", "method": "Quenched from the melt with the learned potential PET-MAD, which also gave the vibrations, and relaxed with its cell in r²SCAN (our DFT code). The gap with vibrations is from one snapshot, so its difference from the gap at rest is noisy. A gap is at Γ. It passes over one filled level for every 20 anions, and up to as many empty ones that are spread over fewer than ten atoms. The number of empty levels that are passed over is 1 in r²SCAN, 1 in HSE06, and in dielectric-dependent PBE0 1 at rest and 2 in the snapshot. So those four gaps may not all end on the same level. With 1 empty level passed over in each, and the same filled ones, the gaps would be 3.29, 4.48, 4.76 and 4.40 eV. Our DFT code is version 0.2.0, and VASP is version 6.6.1, in our patched build r10. PET-MAD gives forces in two ways, as the gradient of its energy and by a quicker direct prediction, which needn't agree with it. This cell was quenched with the gradient, and the glasses in the method's own check against measurements with the direct forces. The optical permittivity is from r²SCAN in VASP.", "check_against_measurements": {"summary": "This method failed its check, against internal photoemission from one group on 12 channels and photoemission from seven groups on silicon. Between channels, a change in the insulator's conduction edge over the channel's valence edge was 0.68 eV off (root mean square), where 0.5 was allowed and predicting no change gives 0.70. A change of insulator was 0.69 eV off for electrons, against 0.64, and 0.87 for holes, against 0.92. Without silica, both were about twice as far off as predicting no change. Against internal photoemission, the conduction edges of insulators other than silica lay 0.5 eV too low on silicon, on average, and 0.5 eV too high on germanium. Barriers for holes were 0.7 eV too high on average, and Al₂O₃'s and HfO₂'s on silicon 0.9 to 2.3 eV too high. Nine of the alloy channels weren't compared, SiGe among them. The channel's gap, which the barrier for electrons subtracts, is unchecked, as are the density, the permittivity and the bonds.", "properties": {}}, "caveats": ["By our own rule, a cell is partly crystallised if its cations' strongest Bragg peak is over half a perfect crystal's. Glassy ones have 0.15 to 0.4 of it, and some lie between.", "The hybrid's gaps of these glasses can miss those of real films by about 2 eV either way. Silica's is 9.9 eV against a measured 8.9 (Afanas'ev and Stesmans, 2000)."], "quench_ps": 14.4, "partly_crystallised": false, "density_g_cm3": 4.047, "optical_permittivity_zz": 5.0, "gap_ev": {"r2scan": 3.285, "hse06": 4.475, "dielectric_dependent_pbe0": 4.762, "dielectric_dependent_pbe0_with_vibrations": 4.491}, "cations": {"Ta": {"anions_around": 6.0, "median_bond_angstrom": 1.973}, "Ti": {"anions_around": 5.355, "median_bond_angstrom": 1.917}}, "largest_force_left_ev_angstrom": 0.047, "structure_from_learned_potential": {"lattice_angstrom": [[11.165, 0.0, 0.0], [0.0, 11.165, 0.0], [0.0, 0.0, 11.165]], "sites_fractional": [["O", 0.6964, 0.7256, 0.0189], ["O", 0.2113, 0.4463, 0.904], ["O", 0.3425, 0.0158, 0.0493], ["O", 0.7851, 0.0369, 0.0776], ["O", 0.214, 0.4506, 0.3926], ["O", 0.5188, 0.102, 0.2313], ["O", 0.0664, 0.7796, 0.1404], ["Ti", 0.7287, 0.1207, 0.9345], ["Ti", 0.7755, 0.5812, 0.5334], ["O", 0.8961, 0.5316, 0.0625], ["Ti", 0.7873, 0.4054, 0.0433], ["O", 0.4524, 0.532, 0.3428], ["O", 0.7141, 0.4686, 0.664], ["Ti", 0.0789, 0.4839, 0.9914], ["Ti", 0.0959, 0.0283, 0.3447], ["O", 0.4505, 0.3847, 0.0982], ["Ti", 0.7214, 0.8775, 0.42], ["O", 0.2065, 0.9556, 0.2536], ["O", 0.4961, 0.9493, 0.6615], ["O", 0.4068, 0.6681, 0.7043], ["Ti", 0.5689, 0.623, 0.9912], ["Ti", 0.8355, 0.1132, 0.2272], ["Ti", 0.4914, 0.1532, 0.3931], ["O", 0.3704, 0.0531, 0.4487], ["O", 0.6291, 0.6456, 0.5736], ["O", 0.7879, 0.95, 0.2888], ["Ti", 0.033, 0.1952, 0.9316], ["O", 0.2111, 0.7519, 0.7638], ["O", 0.4447, 0.4701, 0.5753], ["O", 0.0167, 0.3339, 0.0154], ["Ta", 0.8628, 0.3932, 0.7123], ["O", 0.821, 0.2767, 0.16], ["O", 0.6237, 0.7395, 0.3541], ["O", 0.5257, 0.622, 0.1568], ["Ti", 0.1659, 0.928, 0.7244], ["O", 0.4143, 0.8466, 0.2019], ["Ti", 0.0542, 0.8053, 0.9672], ["O", 0.8782, 0.6798, 0.7783], ["O", 0.0442, 0.7589, 0.6251], ["Ta", 0.4718, 0.7006, 0.3093], ["O", 0.0242, 0.3171, 0.6501], ["O", 0.4018, 0.7529, 0.4645], ["O", 0.9916, 0.0848, 0.2354], ["Ti", 0.5084, 0.3392, 0.9467], ["Ti", 0.1224, 0.1981, 0.5959], ["Ti", 0.2755, 0.1126, 0.928], ["Ta", 0.4951, 0.987, 0.1163], ["O", 0.4694, 0.8401, 0.8912], ["O", 0.5749, 0.03, 0.9673], ["O", 0.7646, 0.9814, 0.5434], ["Ti", 0.2477, 0.8287, 0.161], ["O", 0.661, 0.1006, 0.7727], ["Ti", 0.4294, 0.9191, 0.5159], ["Ti", 0.2668, 0.7093, 0.5992], ["O", 0.6562, 0.2568, 0.9824], ["O", 0.6374, 0.4783, 0.9907], ["O", 0.6255, 0.6462, 0.8232], ["O", 0.5057, 0.4253, 0.8071], ["O", 0.816, 0.384, 0.8717], ["O", 0.1813, 0.5462, 0.6683], ["O", 0.9236, 0.5373, 0.614], ["O", 0.6195, 0.8767, 0.1463], ["Ti", 0.7751, 0.8587, 0.122], ["Ti", 0.1636, 0.4031, 0.7502], ["O", 0.2794, 0.6856, 0.2462], ["O", 0.8367, 0.737, 0.478], ["O", 0.0584, 0.9125, 0.8485], ["O", 0.8327, 0.7343, 0.2134], ["O", 0.8103, 0.2467, 0.6417], ["O", 0.3974, 0.2229, 0.9196], ["Ti", 0.7447, 0.3428, 0.3154], ["Ti", 0.7116, 0.1209, 0.6112], ["O", 0.2533, 0.3086, 0.6187], ["O", 0.4059, 0.6146, 0.9479], ["O", 0.2838, 0.007, 0.804], ["O", 0.5866, 0.1734, 0.5245], ["O", 0.2377, 0.8052, 0.9956], ["O", 0.3821, 0.2735, 0.399], ["O", 0.12, 0.1623, 0.4391], ["Ti", 0.7626, 0.7449, 0.8655], ["O", 0.0259, 0.8982, 0.4163], ["O", 0.8831, 0.1429, 0.887], ["Ti", 0.3318, 0.39, 0.4909], ["O", 0.2659, 0.8745, 0.5887], ["Ti", 0.0303, 0.6333, 0.7381], ["O", 0.7898, 0.1888, 0.3646], ["O", 0.5855, 0.3182, 0.3172], ["O", 0.7042, 0.4586, 0.1936], ["O", 0.1539, 0.2257, 0.8228], ["O", 0.5674, 0.9429, 0.4255], ["Ti", 0.5636, 0.9515, 0.8073], ["Ti", 0.0065, 0.7487, 0.4664], ["Ti", 0.9595, 0.6495, 0.1735], ["Ti", 0.5339, 0.4525, 0.2163], ["O", 0.1732, 0.6765, 0.4588], ["Ta", 0.5425, 0.5521, 0.6902], ["O", 0.7064, 0.8785, 0.7981], ["O", 0.013, 0.4652, 0.8082], ["O", 0.1129, 0.5375, 0.1478], ["O", 0.1309, 0.1022, 0.0143], ["O", 0.8849, 0.8224, 0.9869], ["O", 0.0896, 0.0497, 0.6487], ["Ti", 0.1694, 0.5785, 0.3124], ["O", 0.7785, 0.4653, 0.4222], ["Ti", 0.3473, 0.7383, 0.8702], ["O", 0.0618, 0.6511, 0.9149], ["O", 0.004, 0.6228, 0.3321]]}, "structure_after_r2scan": {"lattice_angstrom": [[11.314, -0.133, -0.031], [-0.133, 11.025, -0.047], [-0.031, -0.047, 11.052]], "sites_fractional": [["O", 0.7088, 0.7113, 0.0236], ["O", 0.2097, 0.4537, 0.9015], ["O", 0.3432, 0.027, 0.0488], ["O", 0.7826, 0.0366, 0.0761], ["O", 0.211, 0.4456, 0.389], ["O", 0.5208, 0.0941, 0.2347], ["O", 0.0716, 0.7811, 0.1522], ["Ti", 0.7333, 0.1164, 0.9295], ["Ti", 0.7762, 0.5851, 0.5346], ["O", 0.8981, 0.5275, 0.0643], ["Ti", 0.7801, 0.4056, 0.0423], ["O", 0.4479, 0.5225, 0.338], ["O", 0.7179, 0.4783, 0.6685], ["Ti", 0.0776, 0.4824, 0.9935], ["Ti", 0.0937, 0.0305, 0.3365], ["O", 0.4559, 0.37, 0.091], ["Ti", 0.7188, 0.8755, 0.4216], ["O", 0.2118, 0.9627, 0.2553], ["O", 0.5022, 0.9319, 0.6698], ["O", 0.4098, 0.6726, 0.7112], ["Ti", 0.5687, 0.6239, 0.9893], ["Ti", 0.8351, 0.1155, 0.226], ["Ti", 0.4902, 0.1457, 0.397], ["O", 0.3715, 0.0484, 0.4603], ["O", 0.6303, 0.6504, 0.5702], ["O", 0.7806, 0.9522, 0.2884], ["Ti", 0.0363, 0.1882, 0.9265], ["O", 0.2073, 0.7417, 0.7649], ["O", 0.4373, 0.4813, 0.5731], ["O", 0.0288, 0.3263, 0.0158], ["Ta", 0.8658, 0.4012, 0.7117], ["O", 0.8191, 0.2779, 0.1577], ["O", 0.6183, 0.7411, 0.3492], ["O", 0.5243, 0.6172, 0.1544], ["Ti", 0.1572, 0.9183, 0.7145], ["O", 0.4133, 0.8436, 0.2026], ["Ti", 0.0564, 0.813, 0.9756], ["O", 0.8825, 0.6857, 0.7842], ["O", 0.0415, 0.7736, 0.628], ["Ta", 0.4677, 0.6957, 0.3056], ["O", 0.0245, 0.3182, 0.6515], ["O", 0.4017, 0.7426, 0.4664], ["O", 0.9889, 0.0828, 0.2267], ["Ti", 0.5142, 0.3314, 0.9364], ["Ti", 0.1204, 0.2012, 0.5895], ["Ti", 0.275, 0.1098, 0.9189], ["Ta", 0.4907, 0.9844, 0.1125], ["O", 0.4688, 0.8433, 0.909], ["O", 0.5687, 0.0436, 0.9668], ["O", 0.7631, 0.9823, 0.5451], ["Ti", 0.2445, 0.8262, 0.1679], ["O", 0.6566, 0.1028, 0.7689], ["Ti", 0.4315, 0.9115, 0.5219], ["Ti", 0.2729, 0.6977, 0.5992], ["O", 0.6638, 0.258, 0.9758], ["O", 0.635, 0.4794, 0.9853], ["O", 0.6248, 0.6618, 0.8213], ["O", 0.5123, 0.4274, 0.8001], ["O", 0.8214, 0.3893, 0.8723], ["O", 0.1808, 0.548, 0.6617], ["O", 0.9263, 0.5466, 0.6114], ["O", 0.6163, 0.8732, 0.1283], ["Ti", 0.7716, 0.8578, 0.1257], ["Ti", 0.163, 0.4061, 0.7479], ["O", 0.2786, 0.6808, 0.2506], ["O", 0.8351, 0.7424, 0.4781], ["O", 0.0532, 0.9024, 0.842], ["O", 0.8334, 0.7361, 0.222], ["O", 0.81, 0.2533, 0.6391], ["O", 0.4008, 0.2198, 0.8987], ["Ti", 0.7435, 0.3431, 0.314], ["Ti", 0.7107, 0.1245, 0.6107], ["O", 0.2508, 0.3108, 0.6137], ["O", 0.4043, 0.6162, 0.9492], ["O", 0.2777, 0.9949, 0.8032], ["O", 0.5864, 0.1769, 0.5265], ["O", 0.2373, 0.8086, 0.0007], ["O", 0.3835, 0.2685, 0.3976], ["O", 0.1157, 0.1677, 0.4308], ["Ti", 0.7676, 0.7488, 0.8721], ["O", 0.0259, 0.898, 0.4103], ["O", 0.8838, 0.1424, 0.8799], ["Ti", 0.3324, 0.3901, 0.4827], ["O", 0.2698, 0.865, 0.5923], ["Ti", 0.0357, 0.6449, 0.7458], ["O", 0.7925, 0.1907, 0.366], ["O", 0.5867, 0.3148, 0.3158], ["O", 0.7011, 0.46, 0.1921], ["O", 0.1581, 0.2256, 0.8215], ["O", 0.5653, 0.9424, 0.4312], ["Ti", 0.5656, 0.9495, 0.8178], ["Ti", 0.0046, 0.7496, 0.4681], ["Ti", 0.9547, 0.6516, 0.1756], ["Ti", 0.5327, 0.4444, 0.2131], ["O", 0.1674, 0.6782, 0.4599], ["Ta", 0.543, 0.5588, 0.6877], ["O", 0.7176, 0.8999, 0.8403], ["O", 0.0153, 0.4731, 0.8069], ["O", 0.1103, 0.5375, 0.1496], ["O", 0.1283, 0.0867, 0.0033], ["O", 0.8915, 0.8224, 0.0021], ["O", 0.0947, 0.0484, 0.6417], ["Ti", 0.1628, 0.5768, 0.3148], ["O", 0.7776, 0.4668, 0.4228], ["Ti", 0.3452, 0.7397, 0.8745], ["O", 0.0616, 0.657, 0.9241], ["O", 0.9984, 0.6187, 0.3346]]}, "run_times": ["r²SCAN and HSE06 on the channel's crystal in our DFT code (8 atoms): 322 s on 16 vCPUs (Intel Xeon).", "melt and quench of the insulator on the channel with PET-MAD, 10 runs (234 atoms): 878 to 1,435 s each on 16 vCPUs (AMD EPYC, Intel Xeon).", "r²SCAN relaxation of the stack in our DFT code, 10 runs (234 atoms): 280 to 949 s each on 16 vCPUs (Intel Xeon).", "melt, quench and vibrations of the glass with PET-MAD, on its energy's gradient, 6 runs (107 atoms): 3,656 to 4,447 s each on 4 vCPUs (AMD EPYC).", "r²SCAN relaxation of the glass in our DFT code, 6 runs (107 atoms): 217 to 1,549 s each on 16 vCPUs (AMD EPYC, Intel Xeon).", "levels of the glass in our DFT code, once with HSE06 and twice with dielectric-dependent PBE0, 6 runs (107 atoms): 373 to 1,463 s each on 16 vCPUs (AMD EPYC, Intel Xeon)."]}